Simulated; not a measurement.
{"formula": "Sr2Rh3As4", "space_group": "P4mm", "property": "orbital make-up of the electronic states", "method": {"name": "r²SCAN, with Löwdin's projections of the states", "program": "our DFT code", "known_error": "In our tests on 61 crystals, our DFT code and VASP agreed within 0.05 eV on a centre and 1 point on a share nine times in ten, but another choice of orbitals often changes a share by 10 to 60% of itself, and typically moves a centre by 0.1 eV, or by 0.3 for an early metal's d and 0.7 for a metal's p."}, "notes": ["Our DFT code projects the states on free atoms' orbitals, made orthogonal by Löwdin's method, and our own script averages over energy, so counts and shares are approximate.", "A shell's centre is the mean energy of the middle 80% of its filled states, over all its element's atoms, and its marks are the means around their 10% and 90% points. Its count includes its share of the bonds, so a formally empty shell has one too.", "Energies are from the Fermi level, and states are counted down to −12 eV, or −17 for As 4s and As 4p. A shell may have gaps between its marks, so its centre is a mean and needn't be a level. Weight in a distant band can pull a mark far out, and the centre too.", "Densities of states are of both spins, and are converged to about 5%, except beside narrow peaks and in dips. Those at the Fermi level are averaged over about 0.1 eV, so beside a steep edge they take in its tail.", "The rest of the states lies in shells that aren't named, such as most elements' outer s, or in no orbital, as between the atoms. Most metals' empty p shells aren't projected on, so their neighbours' counts and shares take in part of that weight.", "The empty d shell of Sr is projected on for the shares, and not for the counts.", "The d shell of Sr is wide enough to take in part of the neighbours' states, so its weight at the Fermi level can be too high."], "structure": {"cell": {"a": 4.211, "c": 10.326}, "sites": [["Sr", "1a", 0, 0, 0], ["Sr", "1b", 0.5, 0.5, 0.4757], ["Rh", "1a", 0, 0, 0.3521], ["Rh", "2c", 0.5, 0, 0.7301], ["As", "1a", 0, 0, 0.5933], ["As", "1b", 0.5, 0.5, 0.8543], ["As", "2c", 0.5, 0, 0.2301]], "relaxed_in": "r²SCAN", "starting_structure": "a calculated one, made by putting other elements into a structure from the Materials Project or the Crystallography Open Database and relaxing it with the learned potential PET-OMat"}, "values": {"filled_shells": {"Rh 4d": {"electrons_per_atom": 8.4, "centre_eV": -3.02, "lower_mark_eV": -5.2, "upper_mark_eV": -1.1}, "As 4s": {"electrons_per_atom": 1.7, "centre_eV": -11.5, "lower_mark_eV": -12.5, "upper_mark_eV": -6.1}, "As 4p": {"electrons_per_atom": 3.7, "centre_eV": -3.72, "lower_mark_eV": -5.7, "upper_mark_eV": -0.9}}, "states_at_the_fermi_level_per_eV_per_atom": 0.45, "mean_states_per_eV_per_atom_in_ranges_from_the_fermi_level": {"−1.5 to 0 eV": 0.56, "−0.3 to 0 eV": 0.33, "0 to 0.3 eV": 0.63, "0 to 1.5 eV": 0.5}, "shares_at_the_fermi_level_percent": {"Rh 4d": 52, "As 4p": 29, "Sr 4d": 12, "As 4s": 1, "the rest": 5}, "states_at_the_fermi_level_per_eV_per_atom_of_its_element": {"Sr 4d": 0.25, "Rh 4d": 0.7, "As 4s": 0.012, "As 4p": 0.3}}, "ground_state": {"method": "r²SCAN", "program": "our DFT code", "energy_above_hull_meV_per_atom": 55, "magnetic_order": "none"}, "notes_on_the_results": {"notes": ["Within 1.5 eV of the Fermi level the density of states, per eV and atom and averaged over about 0.1 eV, is highest (0.77) at −0.90 eV. Within 1.5 eV of the Fermi level it is lowest (0.29) at −0.25 eV."]}, "run_times": {"this_property": ["Our DFT code, r²SCAN single point with density of states, 2 runs (9 atoms, 324 k-points, 1,792-point k-mesh for the density of states): 31 to 34 s each on 16 vCPUs (AMD EPYC).", "Of these, the runs added for the analysis of the shells (methods run: r²SCAN) used 8.3 vCPU-minutes.", "Of these, the runs added for the analysis of the Fermi level (methods run: r²SCAN) used 9.1 vCPU-minutes.", "A calculation may also rest on runs that weren't added for it."]}}